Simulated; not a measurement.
{"property": "capture of carriers at a defect's level", "host": "zinc-blende GaP", "formula": "GaP", "space_group": "F-43m", "defect": "Li on a site of Ga", "symbol": "Li_Ga", "level": "(-1/-2)", "series": ["Capture at the levels of Li_Ga in zinc-blende GaP", "Capture at the (-1/-2) level of Li_Ga in zinc-blende GaP, alone and with a neighbouring defect", "Capture at the (-1/-2) level of defects on a site of Ga in zinc-blende GaP", "Capture at the (-1/-2) level of Li on a cation's site, in several hosts"], "method": "Every value is calculated by DFT, and not measured, in our plane-wave PAW DFT code. Each is under its method's name: the screened hybrid HSE06; DD-r²SCAN, which is r²SCAN with a share of 1/ε∞ = 0.107 of unscreened exact exchange; the middle-range hybrid HISS; or plain r²SCAN, whose gap is too narrow. The cell has 216 sites, on r²SCAN's lattice, with one mean-value k-point and smooth cutoffs centred on 300 eV (HSE06 and HISS) and 360 eV (DD-r²SCAN and r²SCAN). Each charge's start came from a search of many sites, shapes and spins in r²SCAN and HSE06. HSE06 relaxed those starts. To find two states that a downhill path joins, one charge's structure is then given the other charge and relaxed. Each method relaxed both states at those spins, and followed each along the line through the minima, with closed shells kept unpolarised. Lower electronic states were searched for at both minima's structures, and not at the other points. The points take a looser SCF tolerance than the default, which moved a test's energy by under 0.2 meV. Where the carrier leaves its orbital on the defect, the difference of the two curves is extended as a straight line. Levels have Kumagai and Oba's correction (Phys. Rev. B 89, 195205), and count from that method's own band edges. The ions beyond the cell are added, as a second vibration that a point charge displaces, to the relaxation energies, Huang–Rhys factors, light, barriers and cross-sections. Cross-sections follow Alkauskas, Yan and Van de Walle (Phys. Rev. B 90, 075202), on each method's anharmonic curves. All take HSE06's electron–phonon coupling with the bands within 26 meV of the edge, uncorrected for the cell's charge, and a point charge's Sommerfeld factor at HSE06's harmonic mean mass. That analysis is by our own code. There is no spin–orbit coupling, dispersion term, vibrational entropy or narrowing of the gap by vibrations.", "lab_check": {"result": "This kind missed most of the marks that were set before it was compared with measurements. Only its levels passed. The figures are HSE06's, mostly for Si, Ge and GaN, and no gate oxide or silicon nitride was checked.", "levels": "Passed in HSE06 and DD-r²SCAN, and missed in the other two. 55 of 57 were found, and missed by 0.13 eV on average (10% of the gap), and by up to 0.67. DD-r²SCAN's missed by 0.13, HISS's by 0.18 and r²SCAN's by 0.28. Differences within a host missed by 0.14 eV, which is 90% of their mean size, though those over 0.2 eV had the right sign in 93% of pairs. The only three in oxides (Ga₂O₃ and ZnO) were all about 0.4 eV too shallow (34 to 71% of their depth). HSE06's gaps of GaN and AlN are 8% too narrow, and the other hybrids' 5 to 16% too wide. Oxides' gaps may be further off.", "relaxation_energies": "Missed. 20 were too large by 0.17 eV on average (53% of the measured mean), as an offset and not a factor, and the other hybrids' were larger still. In GaN about 0.07 eV of that comes from how the measured ones are defined. Changes within a host were good to 28%, and those over 0.1 eV had the right sign in 96% of pairs. Ten phonon energies were 37% too low, largely as they leave out the ions beyond the cell.", "light": "Missed. All 16 energies were too low, by 0.45 eV on average (17%; DD-r²SCAN's missed by 12% and HISS's by 11%) and by up to 1.3 in ZnO, though changes over 0.2 eV within a host all had the right sign. Ten widths in GaN were within 11% on average, but their order was unreliable.", "cross_sections": "Missed badly. 30 of 44 got a value. The 16 that release under three times their relaxation energy were off by a median factor of 10, and by up to 10⁵. The other 14 were off by a median factor of about 6,000, and by up to 10¹⁰ or more, nearly all too low, as were all 7 at attractive centres.", "barriers": "Missed. The cross-sections' own had a value for only 11, which missed by 0.02 eV on average, or as much as their size. Of the 16 classical barriers on the curves, 8 were under 0.1 eV, and the rest were 0.12 to 2.3 eV. So a high barrier or a small cross-section here doesn't show that the real capture is slow."}, "known_error": "A random sample, of 69 levels of 25 defects, was repeated in HSE06 in a cell about twice as large, at one k-point. In gaps over 2 eV the levels moved by 0.3% of the gap on average, the relaxation energies by 1.5% of their mean and the barriers by 5% of theirs. In narrower gaps those were 1.3%, 7% and 27%, the last mostly in a few cases. Cross-sections typically moved under twofold, but at worst by over 10⁵ (in Ge). By the later, fuller set of those repeats, about one in nine distances between the minima, and one in seven Huang–Rhys factors, moved by 10% or more. Searching 26 crossings in all coordinates changed their barriers by about 20% of their mean, and lowered 5 by over 0.1 eV. In a small cell, VASP's HSE06 repeated 172 sums of the two relaxation energies to 0.3% of their mean in the wider gaps, and to 0.5% in the narrower. In one more it ended in another electronic state, and was 55% higher. A barrier that rests on an extended curve is rough. Searching 47 defects again, with three times the random moves, found a state that was over 0.1 eV lower at 5 of their 154 stable charges (3%), all in oxides.", "definitions": "Q is the mass-weighted distance along the straight line from the higher charge's minimum (x = 0) to the lower's (x = 1). A charge's relaxation energy is its energy at the other's structure above its own minimum. Its phonon energy is from the cell's curvature along Q about that minimum, and its Huang–Rhys factor counts the phonons in its relaxation. A barrier on the curves is the least classical energy at which the two states meet, with the carrier at its band's edge. Tunnelling or a crossing off the line can make a real activation energy far lower, and a repulsive centre's field adds to it. Marcus's is (released − λ)²/4λ, for the mean relaxation energy λ, where the two are within twofold. A capture is inverted if it releases more than the final charge's relaxation energy. Light's energies are vertical ones, between the level and that band's edge. They're given where they lie in the gap and both charges keep the carrier on the defect, and don't show that it glows. A width is at half height, for a Gaussian. It takes one vibration along the line for all those in the cell, and so is narrower than they would give wherever soft and stiff ones both take part. A cross-section is for direct capture by many phonons alone, into one final structure, and is the coefficient over √(3kT/m), with the density-of-states mass. It leaves out capture through excited or hydrogen-like states, other vibrations, Auger capture and light, so a real one can be far larger. The carrier is taken to be in its band, though many oxides trap holes by themselves. A host's atom between the sites, with an empty site beside it, has sometimes just swung aside by about 1 Å, with its bonds whole. A small v is a vacancy.", "notes_with_values_in_HSE06_unless_they_name_another_method": ["Some of these results are doubtful; see the notes after them."], "band_gap_eV": {"HSE06": 2.26, "DD-r²SCAN": 2.35, "HISS": 2.54, "r²SCAN": 1.85}, "level_above_valence_band_eV": {"HSE06": 0.43, "DD-r²SCAN": 0.5, "HISS": 0.61, "r²SCAN": 0.33}, "distance_between_the_minima_u½Å": {"HSE06": 1.88, "DD-r²SCAN": 1.67, "HISS": 2.39, "r²SCAN": 0.98}, "longest_move_of_an_atom_Å": {"HSE06": 0.15, "DD-r²SCAN": 0.13, "HISS": 0.23, "r²SCAN": 0.05}, "part_of_each_relaxation_energy_from_ions_beyond_the_cell_eV": 0.02, "states": [{"charge": -1, "net_spin_μB": 1, "structure_in_HSE06": "One Li lies on a 4-fold site of Ga, with 4 P at 2.33 to 2.54 Å.", "relaxation_is_a_rough_one_from_an_extended_curve_in": "HSE06, DD-r²SCAN and HISS", "relaxation_energy_eV": {"HSE06": 0.14, "DD-r²SCAN": 0.11, "HISS": 0.27, "r²SCAN": 0.05}, "phonon_energy_meV": {"HSE06": 16, "DD-r²SCAN": 15, "HISS": 20, "r²SCAN": 17}, "Huang_Rhys_factor": {"HSE06": 7.8, "DD-r²SCAN": 6.4, "HISS": 13.0, "r²SCAN": 2.3}}, {"charge": -2, "net_spin_μB": 0, "structure_in_HSE06": "One Li lies on a 4-fold site of Ga, with 4 P at 2.35 Å.", "relaxation_energy_eV": {"HSE06": 0.22, "DD-r²SCAN": 0.19, "HISS": 0.39, "r²SCAN": 0.08}, "phonon_energy_meV": {"HSE06": 23, "DD-r²SCAN": 23, "HISS": 25, "r²SCAN": 22}, "Huang_Rhys_factor": {"HSE06": 9.3, "DD-r²SCAN": 7.6, "HISS": 15.0, "r²SCAN": 2.9}}], "electron_capture": {"reaction": "Li_Ga(-1) + e⁻ → Li_Ga(-2)", "centre": "repulsive", "energy_released_eV": {"HSE06": 1.83, "DD-r²SCAN": 1.86, "HISS": 1.93, "r²SCAN": 1.52}, "barrier_rests_on_an_extended_curve_in": "HSE06, DD-r²SCAN, HISS and r²SCAN", "barrier_on_the_curves_eV": {"HISS": "over 2.5", "r²SCAN": "over 2.5"}, "Marcus's_barrier_eV": {"HSE06": "over 2.5", "DD-r²SCAN": "over 2.5", "HISS": 1.95, "r²SCAN": "over 2.5"}, "emitted_light_eV": {"HSE06": 1.6, "DD-r²SCAN": 1.67, "HISS": 1.54, "r²SCAN": 1.44}, "its_width_at_0_K_eV": {"HSE06": 0.19, "DD-r²SCAN": 0.18, "HISS": 0.23, "r²SCAN": 0.12}, "absorbed_light_that_frees_the_carrier_eV": {"r²SCAN": 1.57}, "doubts_on_the_cross_section": "In HSE06 the capture releases over three times its relaxation energy, where one vibration gives far too little, and other routes usually take over.", "direct_multiphonon_cross_section_at_300_K_cm²": {"HSE06": "under 1e-24", "DD-r²SCAN": "under 1e-24", "HISS": "under 1e-24", "r²SCAN": "under 1e-24"}, "in_HSE06": {"coupling_eV_per_u½Å": 0.01, "coupling_taken_at": "Li_Ga(-1)", "Sommerfeld_factor_at_300_K": 0.027}}, "hole_capture": {"reaction": "Li_Ga(-2) + h⁺ → Li_Ga(-1)", "centre": "attractive", "energy_released_eV": {"HSE06": 0.43, "DD-r²SCAN": 0.5, "HISS": 0.61, "r²SCAN": 0.33}, "barrier_rests_on_an_extended_curve_in": "HSE06, DD-r²SCAN, HISS and r²SCAN", "barrier_on_the_curves_eV": {"DD-r²SCAN": "0.2 to 0.4, by where the extension begins"}, "Marcus's_barrier_eV": {"HSE06": 0.09, "DD-r²SCAN": 0.2, "HISS": 0.06, "r²SCAN": 0.27}, "emitted_light_eV": {"r²SCAN": 0.27}, "its_width_at_0_K_eV": {"r²SCAN": 0.09}, "absorbed_light_that_frees_the_carrier_eV": {"HSE06": 0.66, "DD-r²SCAN": 0.68, "HISS": 1.0, "r²SCAN": 0.4}, "doubts_on_the_cross_section": "In HSE06 the capture releases over three times its relaxation energy, where one vibration gives far too little, and other routes usually take over.", "direct_multiphonon_cross_section_at_300_K_cm²": {"HSE06": 2.8e-14, "HISS": 3.7e-14, "r²SCAN": 6.7e-16}, "its_range_among_the_hybrids_in_decades": 0.1, "in_HSE06": {"coupling_eV_per_u½Å": 0.058, "coupling_taken_at": "Li_Ga(-1)", "Sommerfeld_factor_at_300_K": 14.0, "coefficient_at_300_K_cm³_per_s": 4e-07, "cross_section_cm²": {"150 K": 1.2e-14, "450 K": 5.6e-14}, "its_activation_energy_near_300_K_eV": 0.04}}, "agreement_between_methods": {"the_level_lies": {"in the gap's lower half": "HSE06, DD-r²SCAN, HISS and r²SCAN"}, "the_lower_barrier_on_the_curves_is": {"the hole's": "HSE06, HISS and r²SCAN"}, "the_electron's_capture_is": {"inverted": "HSE06, DD-r²SCAN, HISS and r²SCAN"}, "the_hole's_capture_is": {"inverted": "HSE06, DD-r²SCAN, HISS and r²SCAN"}, "range_of_λ_among_the_hybrids_as_percent_of_its_mean": 81}, "atoms_in_HSE06": {"orbital_that_takes_the_carrier": "By Löwdin's projections at x = 0.5 and one k-point, which can make like atoms differ, it has 31% on P4 (mostly p), and 21% on the half of the atoms that is furthest from the defect.", "bonds_and_near_distances_that_change_most_Å_from_-1_to_-2": ["P4–Li1 2.536 → 2.345", "Ga1–P4 2.342 → 2.310", "Ga2–P4 2.342 → 2.310", "Ga3–P4 2.338 → 2.311", "P5–Ga2 2.356 → 2.379", "Ga1–P6 2.356 → 2.379"], "columns": "atom | place at x = 0, in Å from the defect's middle | move to x = 1, in Å | moments at x = 0 and 1, in μB | Bader charges likewise", "nearest_atoms": ["Li1 | 0.00 0.00 0.00 | -0.01 -0.03 0.03 | 0.03 0.00 | 0.84 0.84", "P1 | -1.40 1.32 -1.32 | 0.03 0.01 -0.01 | 0.02 0.00 | -1.06 -1.04", "P2 | 1.32 -1.41 -1.32 | 0.02 0.03 -0.01 | 0.04 0.00 | -1.05 -1.04", "P3 | 1.32 1.32 1.41 | 0.02 0.01 -0.03 | 0.04 0.00 | -1.05 -1.04", "P4 | -1.46 -1.47 1.47 | 0.08 0.09 -0.09 | 0.41 0.00 | -0.88 -1.04", "Ga1 | -2.74 -2.75 -0.01 | 0.02 0.02 0.09 | 0.02 0.00 | 0.96 0.96", "Ga2 | -2.74 0.01 2.75 | 0.02 -0.09 -0.02 | 0.02 0.00 | 0.96 0.96", "Ga3 | 0.01 -2.75 2.75 | -0.08 0.03 -0.03 | 0.02 0.00 | 0.96 0.96", "P5 | -1.37 1.36 4.11 | -0.01 -0.02 -0.02 | 0.00 0.00 | -0.97 -0.97", "P6 | -1.37 -4.11 -1.36 | -0.01 0.02 0.02 | 0.00 0.00 | -0.97 -0.97", "P7 | -4.11 -4.11 1.38 | -0.01 -0.01 0.00 | 0.05 0.00 | -0.95 -0.98", "P8 | -4.11 -1.38 4.11 | -0.01 0.00 0.01 | 0.05 0.00 | -0.95 -0.98"]}, "curves_in_HSE06": {"columns": "x | Q in u½Å | the cell's energy in eV above its own minimum, of Li_Ga(-1) | of Li_Ga(-2). Brackets mark a point that the curve leaves out, as one charge's electrons are changing their state there or before it, and a dash one that wasn't obtained.", "points": ["-4.34 | -8.17 | 2.589 | –", "-3.20 | -6.03 | 1.395 | (2.764)", "-2.16 | -4.06 | 0.615 | 1.704", "-1.23 | -2.32 | 0.188 | 0.913", "0.00 | 0.00 | 0.000 | 0.199", "0.25 | 0.47 | 0.006 | 0.114", "0.50 | 0.94 | 0.022 | 0.051", "0.75 | 1.41 | (0.048) | 0.013", "1.00 | 1.88 | (0.082) | 0.000", "1.82 | 3.42 | (0.242) | 0.154", "2.59 | 4.88 | – | 0.629", "3.31 | 6.23 | – | 1.436", "4.00 | 7.54 | – | 2.645"]}, "host_crystal": {"primitive_cell_Å": ["2.7260 -2.7260 0.0000", "-2.7260 0.0000 -2.7260", "2.7260 2.7260 0.0000"], "supercell_matrix": [[-3, -6, -3], [-3, 0, 3], [-3, 0, -3]], "nearest_image_Å": 16.4, "means_over_directions_in_r²SCAN": {"optical_permittivity": 9.38, "static_permittivity": 11.4, "mean_longitudinal_optical_phonon_meV": 49}, "masses_of_one_band_and_valley_in_HSE06": {"electron": {"density_of_states": 0.38, "harmonic_mean": 0.3}, "hole": {"density_of_states": 0.66, "harmonic_mean": 0.23}}}, "notes_on_the_results": {"notes_with_values_in_HSE06_unless_they_name_another_method": ["In r²SCAN part of the carrier's orbital lies far from the defect's middle, so its values may depend on the cell's size.", "In this host bonds that should be equal can come out slightly unequal. "]}, "run_times": ["HSE06 relaxation and search for lower electronic states in our DFT code, 3 runs (216 atoms): 24 to 30 s each on one H100.", "HSE06 in our DFT code: both charges' relaxations, the points of both curves, and the searches for lower electronic states (216 atoms): 198 s on one H100.", "HSE06 relaxation of the perfect supercell, and band edges in the primitive cell, in our DFT code (216 atoms): 12 s on one H100.", "HSE06 electron–phonon couplings with the band edges in our DFT code (216 atoms): 191 s on one H100.", "DD-r²SCAN in our DFT code: both charges' relaxations, the points of both curves, and the searches for lower electronic states (216 atoms): 291 s on one H100.", "DD-r²SCAN relaxation of the perfect supercell, and band edges in the primitive cell, in our DFT code (216 atoms): 23 s on one H200.", "HISS in our DFT code: both charges' relaxations, the points of both curves, and the searches for lower electronic states (216 atoms): 313 s on one H100.", "HISS relaxation of the perfect supercell, and band edges in the primitive cell, in our DFT code (216 atoms): 26 s on one H100.", "r²SCAN in our DFT code: both charges' relaxations, the points of both curves, and the searches for lower electronic states (216 atoms): 1,427 s on 32 vCPUs (AMD EPYC 9755).", "r²SCAN relaxation of the perfect supercell, and band edges in the primitive cell, in our DFT code (216 atoms): 112 s on 32 vCPUs (Intel Xeon)."]}